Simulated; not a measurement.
{"formula": "Cd3Se2S", "space_group": "Cc", "property": "point defect", "of": {"defect": "F on Se's site", "site": ["Se", "4a", 0.3814, 0.2524, 0.6327]}, "method": {"name": "r²SCAN+rVV10 supercell at one k-point, searched from several starting structures in PBEsol, corrected for its size, and set against HSE06's band edges", "program": "VASP 6.6.1, with our DFT code for the band edges and the permittivity, and pydefect 0.10.1 for the correction", "known_error": "Twenty donors' levels were 0.15 eV from measured ones on average, but the seven deeper than 0.1 eV were 0.4 off and the worst 1.4; formation energies were 0.5 eV off for Schottky and Frenkel pairs, nearly all in halides, and a like calculation of neutral oxygen vacancies was 0.8 eV off."}, "notes": ["Only the nearest neighbours are listed, so longer bonds may be left out.", "The remaining notes are on the crystal's structure and ground state.", "The gap in r²SCAN+rVV10 is typically 20 to 30% too narrow, by our tests."], "structure": {"cell": {"a": 7.366, "b": 12.766, "c": 7.362, "beta": 109.42}, "sites": [["Cd", "4a", 0, 0.0779, 0], ["Cd", "4a", 0.0025, 0.2439, 0.5121], ["Cd", "4a", 0.0154, 0.4163, 0.0131], ["Se", "4a", 0.3802, 0.084, 0.1332], ["Se", "4a", 0.3814, 0.2524, 0.6327], ["S", "4a", 0.3809, 0.4185, 0.1338]], "relaxed_in": "r²SCAN+rVV10", "starting_structure": "a calculated one from the Alexandria database"}, "values": {"host_band_gap_eV": 1.69, "stable_charges": [1, 0], "transition_levels": [{"charges": "+1/0", "above_valence_band_eV": 1.67, "below_conduction_band_eV": 0.02, "kind": "shallow donor"}], "formation_energy_with_fermi_level_at_valence_band_top_eV": {"+1": -0.14, "0": 1.53, "-1": 3.23}, "formation_energy_with_fermi_level_in_mid_gap_eV": 0.7, "growth_for_these_energies": {"favours_the_defect": "most", "chemical_potentials_from_elements_at_0_K_eV": {"F": -3.79, "Se": -1.45}, "in_equilibrium_with": ["elemental Cd", "solid CdS from the Materials Project", "solid CdF₂ from the Materials Project"]}}, "ground_state": {"method": "r²SCAN+rVV10", "program": "our DFT code", "energy_above_hull_meV_per_atom": 3, "magnetic_order": "none"}, "notes_on_the_results": {"notes": ["Charges from +1 to −1 were calculated, in a supercell of 48 atoms whose images lie 11.2 Å apart. There, at one mean-value k-point, away from Γ, VASP relaxed eight defect structures with PBEsol, and then, with r²SCAN+rVV10, the best at each charge that the defect held. A relaxation stops, often at its first step in the second functional, once it is predicted to gain under 4 meV more in the first or 8 meV in the second, and that gain is counted. One that runs out of steps may have up to 50 meV left. The size correction (after Kumagai and Oba) uses a static permittivity of 9.6. Of two sites it is on the one that is lowest at a charge of +1, by 0.01 eV in PBEsol. Its other charges were started only there, and on another site its levels may differ.", "Aligned by the mean electrostatic potential, HSE06's valence-band top lies 0.29 eV below r²SCAN+rVV10's, and its conduction-band bottom 0.25 eV above r²SCAN+rVV10's, whose gap is 1.15 eV with the supercell's settings. Unless it is said below, a deep level stays put while those edges move, so its depth changes by that edge's shift.", "The level (+1/0) is shallow: no deeper state of its electron was found by a search that began in PBEsol, and a hydrogen-like model with a calculated band mass of 0.13 free-electron masses binds it by roughly 0.019 eV. No negative state was found to be stable in the gap (though −1 misses by only 0.01 eV).", "At a charge of +1, it has 4 Cd at 2.50 to 2.62 Å, where Se had 4 Cd at 2.64 Å.", "At a charge of −1 it or the atoms near it can rearrange, but the best such structure that was found misses being stable by 0.01 eV where it comes nearest: it has 2 Cd at 2.21 Å, where Se had 4 Cd at 2.64 Å (of which 2 Cd are now 2.85 to 3.04 Å away), and lies 1.2 Å off the site, and 2 Cd atoms have moved 0.7 to 0.8 Å towards the defect's site.", "These energies put the crystal 3 meV per atom above its competing phases of other formulas, which is within the functional's error, so it is taken as level with them, which narrows the chemical potentials' range or fixes them.", "At a charge of −1 the extra electrons spread widely from each of the search's usual starting structures that settled in PBEsol, whose conduction band lies too low. So two distorted starting structures were relaxed again at a k-point where that band lies 0.69 eV higher. The lowest structure that kept those electrons localised was relaxed in r²SCAN+rVV10 at the usual k-point, and kept them there too.", "F₂ is taken as no richer than at 1000 K and 1 bar, and all else is at 0 K. With the Fermi level less than 0.14 eV above the valence-band top its energy is below zero, so it would form until it had pushed the Fermi level back."]}, "run_times": {"this_property": ["Our DFT code, r²SCAN single point, 2 runs (12 atoms): 14 s (3×3×3 k-mesh) and 37 s (5×5×5 k-mesh) on 4 vCPUs (AMD EPYC).", "Our DFT code, r²SCAN single point with band energies (12 atoms, 3×3×3 k-mesh, bands at 78 k-points): 16 s on 16 vCPUs (AMD EPYC).", "Our DFT code, r²SCAN single point with band energies, 2 runs (12 atoms): 17 s (4×4×4 k-mesh, bands at 4 k-points) and 18 s (3×3×3 k-mesh, bands at 11 k-points) on 4 vCPUs (AMD EPYC).", "Our DFT code, HSE06 single point with band energies (12 atoms, 60 k-points, bands at 1 k-point): 3.4 min on 16 vCPUs (AMD EPYC).", "Our DFT code, r²SCAN DFPT Γ-point phonons, permittivity and Born charges with their ground state (12 atoms, 80 k-points, 6×6×6 k-mesh for the density and further k-points of its own for the field's response): 5.8 min on 16 vCPUs (AMD EPYC).", "pydefect, finite-size charge corrections, 8 runs: 1 to 2 s each on 4 vCPUs (AMD EPYC), summing to 14 s.", "Its runs, timed or not, include those on the perfect crystal, and any on an element, but not those behind its hull of competing phases."]}}